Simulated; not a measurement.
{"formula": "PbSn3Te4", "space_group": "Pm-3m", "property": "quasiparticle band gap", "method": {"name": "G₀W₀ from HSE06 with the DFT code's correction for the incomplete basis, without phonons or spin–orbit coupling", "program": "The DFT code, with the basis correction from", "known_error": "Our tests against measurement on such crystals had an extrapolated basis in place of the DFT code's correction. We have no test from so narrow a gap in HSE06, and in our tests on nine simple compounds of Tl, Pb or Bi, G₀W₀ from r²SCAN was 0.7 eV too wide on average without spin–orbit coupling."}, "notes": ["Spin–orbit coupling on Pb, Sn and Te can narrow the gap by tenths of an eV or more where their p or d states form a band edge, above all a degenerate one."], "caution": "Some of these results are doubtful; see the notes after them.", "structure": {"cell": {"a": 6.375}, "sites": [["Pb", "1a", 0, 0, 0], ["Sn", "3c", 0, 0.5, 0.5], ["Te", "1b", 0.5, 0.5, 0.5], ["Te", "3d", 0.5, 0, 0]], "relaxed_in": "r²SCAN+rVV10", "starting_structure": "an ordered model of a disordered alloy, made by putting other elements into a structure from the Materials Project or the Crystallography Open Database and relaxing it with the learned potential PET-OMat"}, "values": {"band_gap_eV": 0.29, "gap_type": "direct", "valence_top_at": "R", "conduction_bottom_at": "R", "least_direct_gap_eV": 0.29, "numerical_error_eV": 0.06, "quasiparticle_weight_at_valence_top": 0.77, "quasiparticle_weight_at_conduction_bottom": 0.77, "gap_between_the_same_states_in_HSE06_eV": 0.21, "gap_between_the_same_states_with_bare_exchange_eV": 3.2, "band_gap_with_spin_orbit_eV": null}, "ground_state": {"method": "r²SCAN+rVV10", "program": "dft", "energy_above_hull_meV_per_atom": 5, "band_gap_eV": 0.08, "band_gap_with_spin_orbit_eV": 0.0, "magnetic_order": "none"}, "notes_on_the_results": {"notes": ["On 54 k-points, with the screening and the empty bands cut off at 100 eV, G₀W₀'s gap is an unconverged 0.15 eV between the final edge states. Extrapolating the mesh, from 32 and 54 points, changes that by −0.01 eV. The DFT code's own correction for the incomplete basis, taken from two further runs on that finer mesh, one without it and one with it and with the program's own choice of bands and screening cutoff, changes it by +0.14 eV. The numerical error is about ±0.06 eV, mostly from the basis. The basis's share of that error isn't measured for this crystal, but is taken as 40% of the correction, and at least 0.05 eV.", "A gap as narrow as HSE06's screens too strongly, and one step of GW from it is unreliable.", "Spin–orbit coupling leaves r²SCAN with little or no gap, so its effect isn't estimated.", "The gap with spin–orbit coupling isn't given. The coupling's effect is taken from r²SCAN's band edges, and without a hybrid the crystal has hardly any gap.", "As is usual, this G₀W₀ takes only the self-energy's diagonal, and linearises the quasiparticle equation. The weights Z are from the runs without the basis correction.", "The DFT code gives the quasiparticle levels and their correction for the basis, and our own scripts extrapolate them in k-points and interpolate them onto a denser mesh of k-points."]}, "run_times": {"this_property": ["G₀W₀@HSE06 quasiparticle energies with their ground state (8 atoms, 32 k-points, 648 bands, 100 eV screening cutoff): 1.8 min on 4 vCPUs (AMD EPYC).", "G₀W₀@HSE06 quasiparticle energies with their ground state (8 atoms, 54 k-points, 648 bands, 100 eV screening cutoff): 43 s on 16 vCPUs (AMD EPYC).", "r²SCAN+rVV10 single point with band energies (8 atoms, 5×5×5 k-mesh, bands at 8 k-points): 21 s on 4 vCPUs (Intel Xeon).", "G₀W₀@HSE06 quasiparticle energies without the basis correction, with their ground state (8 atoms, 54 k-points, 648 bands, 100 eV screening cutoff): 2.0 min on 4 vCPUs (Intel Xeon).", "G₀W₀@HSE06 quasiparticle energies with the basis correction, with their ground state (8 atoms, 54 k-points, 405 bands, 100 eV screening cutoff): 1.9 min on 4 vCPUs (Intel Xeon).", "r²SCAN single point, 2 runs (8 atoms): 4 s (32 k-points) and 5 s (128 k-points) on 4 vCPUs (AMD EPYC).", "r²SCAN single point with band energies, 5 runs (8 atoms, 5×5×5 k-mesh): from 5 s (bands at 9 k-points) to 9 s (bands at 36 k-points) on 4 vCPUs (AMD EPYC), summing to 32 s.", "r²SCAN+SOC single point with band energies (8 atoms, 54 k-points, with a search for the band edges over many further k-points): 8 s on 16 vCPUs (AMD EPYC).", "Together these used 41 vCPU-minutes."]}}